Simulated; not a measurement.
{"formula": "TeO2", "space_group": "P4_12_12", "property": "a dopant's or impurity's charge states, levels and formation energy", "of": {"defect": "interstitial Mo"}, "series": ["Guests between the atoms in TeO2 (P4_12_12)", "Mo between the atoms in different crystals"], "results": {"r²SCAN": {"method": {"name": "r²SCAN supercell at one k-point, searched from several starting structures in PBEsol, corrected for its size, and set against HSE06's band edges", "program": "VASP 6.6.1 for the supercells and the alignment of the band edges, and our DFT code for the host's permittivities, gap in HSE06 and competing phases, with our own scripts for the search, the relaxations and the size correction", "known_error": "As it's run here, against 10 measured levels of interstitials (all in Si or Ge), this method was 0.08 eV off on average, or 7% of the gap (18% at worst), where guessing mid-gap is 27% off. Any that it didn't find in the gap (2) count as at its edge. That passed our mark. As it's run here, against 33 measured levels of 4d and 5d metals on a site (21 in Si or Ge), this method was 0.18 eV off on average, or 14% of the gap (35% at worst), and mostly too high, where guessing mid-gap is 26% off. Any that it didn't find in the gap (5) count as at its edge. That passed our mark. The tests of the method as it's run here weren't blind: the calculation, and our rules for which values count, were refined after results on those cases had been seen, though nothing was fitted to them. Formation energies were checked only for 8 interstitial 3d metals in Si, and were 0.43 eV (16%) from measured ones on average, and mostly too low.", "formation_energies": "They are VASP's, and aren't shifted to our DFT code's, since no repeat in that code gave one. Only one of the host's elements is set by our DFT code's formation energy of the host. VASP's PAW files here are lighter, and on 247 binary compounds such files' formation energies differed from our DFT code's by 2% on average, but by up to 0.6 eV an ion in oxides."}, "values": {"stable_charges": null, "transition_levels": null, "formation_energy_with_fermi_level_at_valence_band_top_eV": null, "formation_energy_with_fermi_level_in_mid_gap_eV": null}}, "HSE06": {"method": {"name": "HSE06 supercell at one k-point, with the atoms relaxed from where r²SCAN left them after a search in PBEsol, and corrected for its size", "program": "Our DFT code, after the semilocal runs in VASP 6.6.1, with our own scripts for the search, the relaxations and the size correction", "known_error": "As it's run here, against 9 measured levels of interstitials (all in Si or Ge), this method was 0.13 eV off on average, or 12% of the gap (28% at worst), where guessing mid-gap is 26% off. Any that it didn't find in the gap (2) count as at its edge. That missed our pass mark, since it lacked over a fifth of the levels. It gave no value for 1 more. As it's run here, against 33 measured levels of 4d and 5d metals on a site (21 in Si or Ge), this method was 0.12 eV off on average, or 10% of the gap (32% at worst), and mostly too high, where guessing mid-gap is 26% off. Any that it didn't find in the gap (6) count as at its edge. That passed our mark. The tests of the method as it's run here weren't blind: the calculation, and our rules for which values count, were refined after results on those cases had been seen, though nothing was fitted to them."}, "values": {"stable_charges": null, "transition_levels": null}}, "DD-RSH-CAM": {"method": {"name": "DD-RSH-CAM supercell at one k-point, with the atoms relaxed from where r²SCAN left them after a search in PBEsol, and corrected for its size", "program": "Our DFT code, after the semilocal runs in VASP 6.6.1, with our own scripts for the search, the relaxations and the size correction", "known_error": "As it's run here, against 9 measured levels of interstitials (all in Si or Ge), this method was 0.23 eV off on average, or 20% of the gap (54% at worst), and mostly too high, where guessing mid-gap is 26% off. Any that it didn't find in the gap (2) count as at its edge. That missed our pass mark, since it lacked over a fifth of the levels. It gave no value for 1 more. As it's run here, against 31 measured levels of 4d and 5d metals on a site (21 in Si or Ge), this method was 0.17 eV off on average, or 13% of the gap (32% at worst), and mostly too high, where guessing mid-gap is 25% off. Any that it didn't find in the gap (6) count as at its edge. That passed our mark. It gave no value for 2 more. The tests of the method as it's run here weren't blind: the calculation, and our rules for which values count, were refined after results on those cases had been seen, though nothing was fitted to them."}, "values": {"stable_charges": null, "transition_levels": null}}}, "explaining_quantities": {"about": "These are for the first supercell, and the charges that came out stable, except those whose energy is only an estimate. Each functional relaxes from the last one's structure, and stops once it's predicted to gain under 8 meV more (16 in r²SCAN, after its first step), so distances may be a few hundredths of an Å off its own minimum, or still the last one's. One k-point can split bonds that should be equal, by as much as 6% for a soft centre in a narrow gap, and so a splitting of that size doesn't show a real distortion. A guest's move off its site may be false too. Orbitals are Kohn–Sham ones at the supercell's one k-point, which misses the band edges, and count from that functional's own valence-band top with no correction for the cell's charge, so they aren't transition levels. The nearest atoms needn't all be bonded.", "host_band_edges_on_r²SCAN's_structure_with_the_mean_potentials_aligned": {"r²SCAN": {"valence_band_top_eV": 0.0, "conduction_band_bottom_eV": 3.41}, "HSE06": {"valence_band_top_eV": -0.56, "conduction_band_bottom_eV": 3.61}}, "r²SCAN": {"moments_and_shares": "within VASP's atomic spheres", "by_charge": {"+6": {"is_settled": false, "nearest_atoms_Å": {"O": [1.7, 1.84, 1.88, 1.89, 2.05]}, "largest_move_of_a_host_atom_Å": 1.24, "the_cell's_moment_μB": 0, "highest_filled_orbital": {"eV": 0.08, "percent_on_the_guest": 0}, "lowest_empty_orbital": {"eV": 2.19, "percent_on_the_guest": 67}}, "+5": {"is_settled": false, "nearest_atoms_Å": {"O": [1.75, 1.77, 1.77, 1.85]}, "largest_move_of_a_host_atom_Å": 1.41, "the_cell's_moment_μB": 1, "moment_on_the_guest_μB": 0.07, "highest_filled_orbital": {"eV": 1.19, "percent_on_the_guest": 10}, "lowest_empty_orbital": {"eV": 2.11, "percent_on_the_guest": 22}}, "+4": {"is_settled": false, "nearest_atoms_Å": {"O": [1.74, 1.77, 1.88, 1.97]}, "largest_move_of_a_host_atom_Å": 1.33, "the_cell's_moment_μB": 0, "highest_filled_orbital": {"eV": 0.62, "percent_on_the_guest": 23}, "lowest_empty_orbital": {"eV": 2.39, "percent_on_the_guest": 60}}, "+3": {"is_settled": false, "nearest_atoms_Å": {"O": [1.79, 1.84, 2.06]}, "largest_move_of_a_host_atom_Å": 1.28, "the_cell's_moment_μB": 1, "moment_on_the_guest_μB": 0.75, "highest_filled_orbital": {"eV": 1.51, "percent_on_the_guest": 61}, "lowest_empty_orbital": {"eV": 2.56, "percent_on_the_guest": 57}}, "+2": {"is_settled": false, "nearest_atoms_Å": {"O": [1.76, 1.78, 1.89, 1.99]}, "largest_move_of_a_host_atom_Å": 1.34, "the_cell's_moment_μB": 0, "highest_filled_orbital": {"eV": 1.31, "percent_on_the_guest": 5}, "lowest_empty_orbital": {"eV": 2.45, "percent_on_the_guest": 63}}, "0": {"is_settled": false, "nearest_atoms_Å": {"O": [1.89, 1.93, 2.42]}, "largest_move_of_a_host_atom_Å": 1.38, "the_cell's_moment_μB": 2, "moment_on_the_guest_μB": 1.51, "highest_filled_orbital": {"eV": 1.72, "percent_on_the_guest": 44}, "lowest_empty_orbital": {"eV": 3.09, "percent_on_the_guest": 41}}, "-1": {"is_settled": false, "nearest_atoms_Å": {"O": [1.9, 1.94, 2.04, 2.37]}, "largest_move_of_a_host_atom_Å": 1.31, "the_cell's_moment_μB": 1, "moment_on_the_guest_μB": 0.86, "highest_filled_orbital": {"eV": 1.98, "percent_on_the_guest": 46}, "lowest_empty_orbital": {"eV": 3.17, "percent_on_the_guest": 34}}, "-3": {"is_settled": false, "nearest_atoms_Å": {"O": [2.08, 2.14, 2.16, 2.18], "Te": [2.41]}, "largest_move_of_a_host_atom_Å": 1.18, "the_cell's_moment_μB": 1, "moment_on_the_guest_μB": 0.1, "highest_filled_orbital": {"eV": 2.11, "percent_on_the_guest": 19}, "lowest_empty_orbital": {"eV": 2.9, "percent_on_the_guest": 13}}}}}, "structure": {"host": {"relaxed_in": "r²SCAN", "relaxed_by": "our DFT code", "cell": {"a": 4.844, "c": 7.703}, "sites": [["Te", "4a", 0.0299, 0.0299, 0], ["O", "8b", 0.1388, 0.2619, 0.1841]], "starting_structure": "a measured one from the Crystallography Open Database"}, "defect_in_r²SCAN": {"supercell_vectors_Å": [[-9.689, 0.0, 0.0], [0.0, -9.689, 0.0], [-4.844, -4.844, 7.703]], "the_16_nearest_atoms_from_the_guest_by_charge_Å": {"+6, not settled": [["O", -0.06, -0.93, 1.43], ["O", -1.75, 0.39, -0.41], ["O", 0.42, 1.68, 0.74], ["O", 0.03, -1.39, -1.28], ["O", 1.95, 0.14, -0.62], ["Te", -1.17, -2.76, -0.3], ["Te", 1.77, 1.0, -2.31], ["Te", 1.73, 0.79, 2.6], ["Te", -0.81, 3.24, 0.09], ["O", 0.59, -3.34, 0.31], ["O", -1.68, 1.99, -2.48], ["Te", -3.14, 0.66, -1.9], ["O", 0.25, 1.28, 3.62], ["O", 0.52, 3.67, -1.15], ["O", -2.47, -0.56, -3.14], ["O", -1.54, -3.0, -2.26]], "+5, not settled": [["O", -0.7, 0.77, 1.4], ["O", 0.39, -1.69, 0.36], ["O", 1.44, 0.96, -0.4], ["O", -0.84, 0.23, -1.64], ["Te", -2.67, -0.54, -0.88], ["Te", 0.8, 2.49, 2.0], ["O", 2.02, -1.17, 2.38], ["O", -2.97, 1.39, -0.77], ["O", 0.05, 3.34, 0.5], ["Te", 3.44, -0.37, 0.01], ["Te", 0.68, 2.25, -2.59], ["Te", 0.76, -2.88, 2.1], ["O", -2.87, -1.08, 2.14], ["O", 1.24, 0.72, -3.48], ["Te", 0.94, -3.07, -2.03], ["O", -0.46, -2.02, 3.24]], "+4, not settled": [["O", -0.55, 0.86, 1.41], ["O", 0.45, -1.68, 0.36], ["O", 1.41, 1.01, -0.74], ["O", -0.77, 0.34, -1.78], ["Te", -2.46, -0.38, -0.94], ["Te", 0.97, 2.56, 1.9], ["O", -2.89, 1.53, -0.7], ["O", 2.14, -1.15, 2.31], ["Te", 0.81, 2.17, -2.49], ["O", 0.19, 3.41, 0.41], ["Te", 3.53, -0.24, -0.09], ["O", -2.74, -1.02, 2.17], ["Te", 0.89, -2.86, 2.08], ["Te", 1.07, -2.98, -2.1], ["O", -0.32, -2.03, 3.23], ["O", 1.35, 0.78, -3.61]], "+3, not settled": [["O", 0.38, -1.65, 0.58], ["O", -0.64, 0.93, 1.46], ["O", -0.39, 0.52, -1.79], ["O", 1.54, 1.3, -0.47], ["Te", -2.58, -0.56, -0.43], ["Te", 0.8, 2.2, -2.11], ["O", -2.78, 1.37, -0.67], ["Te", 0.71, 2.41, 2.15], ["Te", 3.37, -0.17, 0.2], ["O", 1.93, -1.07, 2.62], ["O", 0.06, 3.48, 0.72], ["O", -2.45, -1.17, -2.32], ["Te", 0.94, -2.96, -1.82], ["O", 2.41, -1.46, -2.3], ["Te", 0.75, -2.78, 2.3], ["O", 1.53, 1.11, -3.47]], "+2, not settled": [["O", 0.31, -1.71, 0.21], ["O", -0.08, 0.62, 1.67], ["O", -0.37, 0.35, -1.82], ["O", 1.57, 1.11, -0.52], ["Te", -2.69, 0.08, 0.13], ["Te", 0.81, 2.04, -2.28], ["O", -0.03, 3.17, 0.55], ["O", -2.6, 1.46, -1.27], ["Te", 0.94, 2.5, 2.03], ["O", 2.08, -1.15, 2.39], ["Te", 3.44, -0.31, 0.02], ["Te", 0.81, -2.9, 2.15], ["Te", 1.02, -3.05, -1.93], ["O", -0.45, -2.01, 3.2], ["O", -2.49, -1.37, -2.58], ["O", -2.86, -1.06, 2.36]], "0, not settled": [["O", 0.57, -1.79, 0.2], ["O", -0.1, 0.31, -1.88], ["O", -0.3, 0.59, 1.81], ["O", 2.04, 1.07, -0.75], ["Te", -2.6, -0.18, 0.0], ["O", 0.09, 2.79, 0.42], ["O", -2.46, 1.24, -1.39], ["Te", 1.03, 2.14, 1.97], ["Te", 1.11, 1.86, -2.32], ["O", 2.14, -1.17, 2.28], ["Te", 3.51, -0.35, -0.23], ["Te", 0.99, -2.93, 1.82], ["O", -0.37, -2.21, 2.89], ["O", -2.79, -1.14, 2.31], ["O", -2.24, -1.54, -2.69], ["Te", 1.21, -3.15, -2.04]], "-1, not settled": [["O", -0.16, 0.14, -1.89], ["O", 0.5, -1.86, 0.21], ["O", -0.54, 0.38, 1.93], ["O", 2.0, 0.92, -0.89], ["O", -0.07, 2.44, 0.36], ["Te", -2.61, -0.32, 0.0], ["Te", 0.9, 1.74, 1.91], ["O", -2.54, 1.0, -1.48], ["Te", 1.01, 1.71, -2.4], ["O", 2.03, -1.31, 2.29], ["Te", 3.41, -0.52, -0.26], ["Te", 0.88, -3.05, 1.74], ["O", -0.5, -2.39, 2.83], ["O", -2.87, -1.26, 2.32], ["O", 2.46, -1.78, -2.58], ["O", -2.32, -1.75, -2.74]], "-3, not settled": [["O", 0.6, -1.92, 0.53], ["O", -0.68, 0.43, 1.98], ["O", -0.78, -1.26, -1.57], ["O", 1.89, -0.09, -1.1], ["Te", 0.0, 2.31, -0.68], ["Te", 2.43, -0.04, 1.02], ["Te", -2.47, -0.55, 1.16], ["Te", 0.28, -3.15, -0.85], ["O", -3.19, 0.76, -0.09], ["O", -0.53, 0.58, -3.37], ["Te", -2.15, -0.58, -2.74], ["O", 1.79, 0.15, 3.07], ["O", 0.71, 3.4, 0.83], ["Te", 0.13, 1.67, 3.21], ["O", 1.27, 2.81, -2.06], ["O", 1.51, -2.62, -2.2]]}}}, "notes": {"on all the methods": ["Charges from +6 to −4 were calculated, in a supercell of 48 atoms whose images lie 9.7 Å apart. There, at one mean-value k-point, away from Γ, VASP relaxed 47 defect structures with PBEsol, and then, with r²SCAN, the best at each charge that the defect held. A relaxation stops, often at its first step in the second functional, once it is predicted to gain under 4 meV more in the first or 8 meV in the second (16 after its first step), and that gain is counted. One that runs out of steps may have up to 50 meV left. The size correction (after Kumagai and Oba) uses a static permittivity of 19 to 24 by axis.", "Only its likeliest places were calculated, so a lower one may have been missed.", "A guest that takes a host atom's site, and leaves that atom between the others, can count as this defect too, but the search often misses such forms. The values aren't compared with those of the two as separate defects, which may cost less.", "Every value leaves out spin–orbit coupling, which in r²SCAN narrows the host's gap by 0.09 eV (3%).", "The host was relaxed with its symmetry kept. On a coarser k-mesh that both codes took, VASP's gap with the supercell's PAW files differs from our DFT code's in HSE06 by +0.014 eV (+0.3%), and in DD-RSH-CAM by −0.061 eV (−1.2%). The conduction-band bottom is set by our DFT code's gap, so depths below it from VASP's cells would change by as much against VASP's own.", "DD-RSH-CAM's share of exact exchange comes from the electronic permittivity in r²SCAN, and wasn't made self-consistent. Fitted to the screening in the random-phase approximation on r²SCAN's bands, its inverse range is 1.34 Å⁻¹.", "The search can miss a lower structure. In the quickest 59 settled defects of a random sample, twelve further random starting structures at each charge that they held lowered the least energy at some Fermi level by over 0.1 eV in 8, in r²SCAN's first supercell, and by up to 1.3 eV (26% of that gap). This record's search had no such random structures.", "To scale any error here, 0.1 eV is 2.4% of this crystal's gap in HSE06. The tests and other runs of ours that the methods' notes cite mostly used earlier builds of the programs."], "on r²SCAN": ["The band edges are HSE06's, by our DFT code, 4.2 eV apart, with the top placed by VASP. Aligned by the mean electrostatic potential, HSE06's valence-band top lies 0.56 eV below r²SCAN's, and its conduction-band bottom 0.20 eV above r²SCAN's, whose gap is 3.41 eV with the supercell's settings. Unless it is said below, a deep level stays put while those edges move, so its depth changes by that edge's shift.", "The defect's levels aren't settled, since at a charge of +6, +1, −2 and −4 a rearrangement reached the far half of the cell. Started from the same rearrangement, the perfect supercell gains nothing that matters in PBEsol, so the rearrangement is the defect's own, and reaches too far for this cell.", "The study goes on without counting those runs of the defect, so none of the numbers below is settled. That leaves no calculated state at a charge of +1 and −4, though one there may be stable. It may lie far lower, so any formation energy below may be far too high, and any charge beyond those that were calculated is a guess. Whatever that state's energy, the charges +2 and 0 cross 2.61 eV above the valence-band top and 1.55 eV below the conduction-band bottom. It takes more than one electron at once (negative U), and there the charge −2 lies 0.31 eV higher.", "At a charge of +4, it has 4 O at 1.74 to 1.97 Å, and one Te atom has moved 1.3 Å away from it. At a charge of +3, with one unpaired electron and 78% of the atoms' spin on one Mo, it has 4 O at 1.79 to 2.06 Å, and one Te atom has moved 1.3 Å away from it. At a charge of +5, with one unpaired electron and 37% of the atoms' spin on one Te, it has 4 O at 1.75 to 1.85 Å, and one Te atom has moved 1.4 Å away from it. At a charge of +2, it has 4 O at 1.76 to 1.99 Å, and one Te atom has moved 1.3 Å away from it. At a charge of +6, it has 5 O at 1.70 to 2.05 Å, and one Te atom has moved 1.2 Å away from it.", "Where the energy is below zero, the defect would form until it had moved the Fermi level.", "Its luminescence isn't settled, since its levels aren't, so these numbers are only for information. The atoms then move, by 14.3 amu^½ Å in mass-weighted distance, and give 1.06 eV to phonons, so the emission peaks at 1.19 eV. Of that relaxation, 0.26 eV is the correction for the cell's size, mostly for the ions' polarisation beyond it. The motion and its forces are only those within the cell. By the forces that set off that motion, the phonons' mean energy is 34 meV, and so the Huang–Rhys factor is 31. That makes the band 0.45 eV wide at half its height in the cold, and 0.59 eV at 300 K. The two states' parabolas cross 0.34 eV up, which is the classical barrier to capture without light. Any error in HSE06's gap passes into these energies.", "At a charge of +6, +2, −1, −2 and −4 at least one starting structure didn't settle, or moved atoms too far out for this cell, and is left out. Where Mo has a partly filled d or f shell, its levels are less sure, since r²SCAN misplaces such a shell. That near the conduction-band bottom, and at so high a charge, (−1/−3) may not lie in the gap at all, given the error of the correction for the cell's size. At a charge of +6 the correction for the cell's size is 4.2 eV. It takes the charge as a point, and hasn't been tested here at so high a charge, so what rests on that state is less sure than usual.", "These further numbers aren't settled. States at a charge of +6, +1, −2 and −4 aren't counted, since a rearrangement reached the far half of the cell. If they are counted, then by r²SCAN's own states, at +6, +5, +4, +3, +2, +1, 0, −1, −2, −3 and −4, (+6/+4) lies 1.84 eV above the valence-band top, (+2/+1) lies 1.73 eV below the conduction-band bottom, (+1/0) lies 1.38 eV below the conduction-band bottom, (0/−4) lies 0.97 eV below the conduction-band bottom and the uncounted state at a charge of −2 misses being stable by 0.01 eV.", "The chemical potentials rest on energies at 0 K in r²SCAN, by our DFT code, of the elements, the host and any competing phases, each relaxed within its symmetry and searched for lower magnetic states in small cells. Those phases were picked from lists of known and predicted crystals by earlier calculations and learned potentials' estimates, so one may have been missed. Unmeasured cells that seem to be only the host with a little of the guest weren't counted.", "Only the nearest neighbours are listed, so longer bonds may be left out."], "on HSE06": ["The defect's levels aren't settled, since at a charge of +6, +1, −2 and −4 a rearrangement reached the far half of the cell. Started from the same rearrangement, the perfect supercell gains nothing that matters in PBEsol, so the rearrangement is the defect's own, and reaches too far for this cell. The study goes on without counting those runs of the defect, so none of the numbers below is settled. That leaves no calculated state at a charge of +1 and −4, though one there may be stable. It may lie far lower, so any formation energy below may be far too high, and any charge beyond those that were calculated is a guess.", "Our DFT code then relaxed the perfect cell and 14 of the defect's structures in HSE06, on the same lattice. The perfect cell's atoms moved by up to 0.02 Å, which gained 0.09 eV, and the defect's structures were given the same moves beforehand. The valence-band top and the gap of 4.20 eV are HSE06's by our DFT code for the crystal's own cell, whose atoms were relaxed likewise, but on a k-mesh and with its symmetry kept. That widened the gap by 0.03 eV.", "At each structure's end our DFT code searched for a lower electronic state, with the net spin free. The atoms were held in that search, so it can miss a state that is lower only once they have moved. For the states that count it found none more than 0.03 eV lower.", "Its levels in HSE06 aren't settled, since not every run finished soundly.", "These further numbers aren't settled. States at a charge of +6, +1, −2 and −4 aren't counted, since a rearrangement reached the far half of the cell before the hybrid's own relaxation. States at a charge of −2 and −3 aren't counted, since in the hybrid even the atoms far from the defect moved a long way. If they are counted, then by HSE06's own states, at +6, +5, +4, +3, +2, +1, 0, −1, −2, −3 and −4, (+6/+4) lies 1.54 eV above the valence-band top, (+4/+3) lies 1.65 eV above the valence-band top, (+3/+1) lies 1.93 eV below the conduction-band bottom, (+1/0) lies 1.62 eV below the conduction-band bottom, (0/−2) lies 1.19 eV below the conduction-band bottom, (−2/−4) lies 0.90 eV below the conduction-band bottom, the uncounted state at a charge of −2 misses being stable by 1.18 eV and the uncounted state at a charge of −3 misses being stable by 1.65 eV."], "on DD-RSH-CAM": ["The defect's levels aren't settled, since at a charge of +6, +1, −2 and −4 a rearrangement reached the far half of the cell. Started from the same rearrangement, the perfect supercell gains nothing that matters in PBEsol, so the rearrangement is the defect's own, and reaches too far for this cell. The study goes on without counting those runs of the defect, so none of the numbers below is settled. That leaves no calculated state at a charge of +1 and −4, though one there may be stable. It may lie far lower, so any formation energy below may be far too high, and any charge beyond those that were calculated is a guess.", "Our DFT code then relaxed the perfect cell and 14 of the defect's structures in DD-RSH-CAM, on the same lattice. The perfect cell's atoms moved by up to 0.05 Å, which gained 0.74 eV, and the defect's structures were given the same moves beforehand. The valence-band top and the gap of 4.97 eV are DD-RSH-CAM's by our DFT code for the crystal's own cell, whose atoms were relaxed likewise, but on a k-mesh and with its symmetry kept. That widened the gap by 0.08 eV. DD-RSH-CAM's share of exact exchange falls from 100% at short range to 20% at long range, which is the inverse of the crystal's electronic permittivity, and is half way between at 0.4 Å.", "At each structure's end our DFT code searched for a lower electronic state, with the net spin free. The atoms were held in that search, so it can miss a state that is lower only once they have moved. For the states that count it found none more than 0.03 eV lower.", "Its levels in DD-RSH-CAM aren't settled, since not every run finished soundly.", "These further numbers aren't settled. States at a charge of +6, +1, −2 and −4 aren't counted, since a rearrangement reached the far half of the cell before the hybrid's own relaxation. States at a charge of 0, −2 and −3 aren't counted, since in the hybrid even the atoms far from the defect moved a long way. A state at a charge of 0 isn't counted, since another spin lies well below it, for which there is no sound result. If they are counted, then by DD-RSH-CAM's own states, at +6, +5, +4, +3, +2, +1, 0, −1, −2, −3 and −4, (+6/+3) lies 1.95 eV above the valence-band top, (+3/0) lies 2.43 eV below the conduction-band bottom, (0/−4) lies 1.22 eV below the conduction-band bottom, the uncounted state at a charge of +1 misses being stable by 0.20 eV, the uncounted state at a charge of −2 misses being stable by 0.27 eV, the uncounted state at a charge of 0 misses being stable by 0.41 eV, the uncounted state at a charge of −2 misses being stable by 0.95 eV and the uncounted state at a charge of −3 misses being stable by 1.33 eV."]}, "run_times": ["HSE06 single point, with a search for lower states, in our DFT code (48 atoms): 151 s on 8 vCPUs (AMD EPYC).", "HSE06 relaxation, with a search for lower states, in our DFT code, 15 runs (48 to 49 atoms): 140 to 5,048 s each on 8 vCPUs (AMD EPYC, Intel Xeon).", "HSE06 band edges of the host in our DFT code (12 atoms): 13 s on 16 vCPUs (AMD EPYC).", "HSE06 relaxation of the host's own cell in our DFT code (12 atoms): 64 s on 8 vCPUs (Intel Xeon).", "HSE06 band edges of the host in our DFT code (12 atoms): 73 s on 8 vCPUs (Intel Xeon).", "DD-RSH-CAM single point, with a search for lower states, in our DFT code (48 atoms): 201 s on 8 vCPUs (AMD EPYC).", "DD-RSH-CAM relaxation, with a search for lower states, in our DFT code, 15 runs (48 to 49 atoms): 189 to 6,999 s each on 8 vCPUs (AMD EPYC, Intel Xeon).", "DD-RSH-CAM band edges of the host in our DFT code (12 atoms): 32 s on 16 vCPUs (AMD EPYC).", "DD-RSH-CAM relaxation of the host's own cell in our DFT code (12 atoms): 380 s on 8 vCPUs (Intel Xeon).", "DD-RSH-CAM band edges of the host in our DFT code (12 atoms): 66 s on 8 vCPUs (AMD EPYC)."]}